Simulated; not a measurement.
{"formula": "Ag2Cu2O3", "space_group": "I4_1/amd", "property": "band gap and magnetic moments under pressure", "method": {"name": "r²SCAN, from cells of slightly less and more volume with the shape and atoms relaxed, at 0 K", "program": "dft", "known_error": "In our tests of r²SCAN on nine mostly stiff crystals without moments, the gap's dE/d ln V was on average 1.0 eV from the measured one and its dE/dP 7 meV per GPa, though a soft crystal's error per GPa can be many times that, and those tests say nothing of a magnet's slopes."}, "notes": ["The remaining notes are on the crystal's structure and ground state.", "r²SCAN binds monovalent Cu in oxides too weakly against divalent Cu and the metal, by about 0.1 eV for each Cu atom in our test against measurement. So it makes Cu₂O unstable against CuO and Cu, though the real one is stable.", "r²SCAN can choose the wrong magnetic order, or give one to a crystal that really has none."], "caution": "Some of these results are doubtful; see the notes after them.", "structure": {"origin_choice": 2, "cell": {"a": 5.871, "c": 10.719}, "sites": [["Ag", "8c", 0, 0, 0], ["Cu", "8d", 0, 0, 0.5], ["O", "4b", 0, 0.25, 0.375], ["O", "8e", 0, 0.25, 0.1372]], "relaxed_in": "r²SCAN", "starting_structure": "a measured one from the Crystallography Open Database"}, "values": {"gap_slope_with_pressure_meV_per_GPa": 5.7, "gap_slope_with_log_volume_eV": -0.67, "least_direct_gap_slope_with_log_volume_eV": -0.62, "log_moment_slope_with_log_volume": 0.13, "hydrostatic_bulk_modulus_GPa": 119}, "ground_state": {"method": "r²SCAN", "program": "dft", "energy_above_hull_meV_per_atom": 8, "band_gap_eV": 0.78, "magnetic_order": "antiferromagnetic"}, "notes_on_the_results": {"notes": ["With 2% less and more volume (steps of 0.02 in ln V), and the shape and atoms relaxed, in the same magnetic order, the pressure changes by +2.47 and −2.28 GPa, which is a bulk modulus of 119 GPa. Each 1% of volume changes a by 0.48% and c by 0.04%.", "The r²SCAN gap changes by +13 meV when squeezed and by −14 meV when stretched, so dE/d ln V is −0.67 eV and dE/dP is 5.7 meV per GPa.", "The least direct gap changes by +12 meV when squeezed and by −13 meV when stretched, so its dE/d ln V is −0.62 eV and its dE/dP is 5.3 meV per GPa.", "The integral of the spin density's size, which is 0.24 μB per atom, changes by −0.27% when squeezed and by +0.24% when stretched, so d ln m/d ln V is 0.13.", "A slope of under 1 eV in the volume is within the method's error, so even its sign is unsure.", "The remaining notes are on the crystal's structure and ground state.", "In its magnetic order, a distortion strains the crystal by up to 0.9% and shifts atoms by up to 0.02 Å, which is averaged out in the structure that is given.", "Without a U, the gap in r²SCAN of a compound with moments on an open d shell can be several times too narrow."]}, "run_times": {"this_property": ["r²SCAN relaxation in a fixed cell, 8 runs (28 atoms, 128 k-points, spin-polarised): from 54 s (1 step) to 2.8 min (3 steps) on 16 vCPUs, summing to 13 min.", "r²SCAN single point with band energies, 3 runs (28 atoms, 128 k-points, bands at 37 k-points, spin-polarised): 60 to 67 s each on 16 vCPUs (AMD EPYC), summing to 3.2 min.", "Together these used 4.3 vCPU-hours."]}}